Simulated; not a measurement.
{"formula": "Y3Au4Ga2", "space_group": "C2/m", "property": "orbital make-up of the electronic states", "method": {"name": "r²SCAN, with Löwdin's projections of the states", "program": "our DFT code", "known_error": "In our tests on 61 crystals, our DFT code and VASP agreed within 0.05 eV on a centre and 1 point on a share nine times in ten, but another choice of orbitals often changes a share by 10 to 60% of itself, and typically moves a centre by 0.1 eV, or by 0.3 for an early metal's d and 0.7 for a metal's p."}, "notes": ["Our DFT code projects the states on free atoms' orbitals, made orthogonal by Löwdin's method, and our own script averages over energy, so counts and shares are approximate.", "A shell's centre is the mean energy of the middle 80% of its filled states, over all its element's atoms, and its marks are the means around their 10% and 90% points. Its count includes its share of the bonds, so a formally empty shell has one too.", "Energies are from the Fermi level, and states are counted down to −12 eV, or −17 for Y 4d, Ga 4s and Ga 4p. A shell may have gaps between its marks, so its centre is a mean and needn't be a level. Weight in a distant band can pull a mark far out, and the centre too.", "Densities of states are of both spins, and are converged to about 5%, except beside narrow peaks and in dips. Those at the Fermi level are averaged over about 0.1 eV, so beside a steep edge they take in its tail.", "The rest of the states lies in shells that aren't named, such as most elements' outer s, or in no orbital, as between the atoms. Most metals' empty p shells aren't projected on, so their neighbours' counts and shares take in part of that weight.", "The d shell of Y is wide enough to take in part of the neighbours' states, so its weight in the filled states and at the Fermi level can be too high.", "These states are calculated without spin–orbit coupling, which would split Au 5d."], "structure": {"cell": {"a": 10.605, "b": 4.539, "c": 8.642, "beta": 114.95}, "sites": [["Y", "2a", 0, 0, 0], ["Y", "4i", 0.3488, 0, 0.3174], ["Au", "4i", 0.0799, 0, 0.4023], ["Au", "4i", 0.2834, 0, 0.9327], ["Ga", "4i", 0.3592, 0, 0.6879]], "relaxed_in": "r²SCAN", "starting_structure": "a calculated one from the Alexandria database"}, "values": {"filled_shells": {"Y 4d": {"electrons_per_atom": 2.1, "centre_eV": -2.72, "lower_mark_eV": -6.5, "upper_mark_eV": -0.3}, "Au 5d": {"electrons_per_atom": 9.5, "centre_eV": -5.06, "lower_mark_eV": -6.1, "upper_mark_eV": -3.9}, "Ga 4s": {"electrons_per_atom": 1.3, "centre_eV": -6.72, "lower_mark_eV": -8.7, "upper_mark_eV": -2.1}, "Ga 4p": {"electrons_per_atom": 2.6, "centre_eV": -2.74, "lower_mark_eV": -6.1, "upper_mark_eV": -0.4}}, "states_at_the_fermi_level_per_eV_per_atom": 0.46, "mean_states_per_eV_per_atom_in_ranges_from_the_fermi_level": {"−1.5 to 0 eV": 0.51, "−0.3 to 0 eV": 0.5, "0 to 0.3 eV": 0.42, "0 to 1.5 eV": 0.52}, "shares_at_the_fermi_level_percent": {"Y 4d": 48, "Ga 4p": 25, "Au 5d": 8, "Ga 4s": 1, "the rest": 18}, "states_at_the_fermi_level_per_eV_per_atom_of_its_element": {"Y 4d": 0.66, "Au 5d": 0.079, "Ga 4s": 0.03, "Ga 4p": 0.52}}, "ground_state": {"method": "r²SCAN", "program": "our DFT code", "energy_above_hull_meV_per_atom": 30, "magnetic_order": "none"}, "notes_on_the_results": {"notes": ["Within 1.5 eV of the Fermi level the density of states, per eV and atom and averaged over about 0.1 eV, is highest (0.77) at +1.00 eV. It stays above half of that from −1.38 to +1.48 eV. Within 1.5 eV of the Fermi level it is lowest (0.32) at the lower end of that range."]}, "run_times": {"this_property": ["Our DFT code, r²SCAN single point with density of states (9 atoms, 9×9×9 k-mesh, 17×17×17 k-mesh for the density of states): 1.9 min on 16 vCPUs (AMD EPYC)."]}}